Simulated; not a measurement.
{"formula": "BaCaGa4O8", "space_group": "Imm2", "property": "point defect", "of": {"defect": "Ho on Ca's site"}, "method": {"name": "HSE06 supercell at one k-point, with the atoms held where r²SCAN left them after a search in PBEsol, and corrected for its size, with the 4f electrons of Ho held in the core, as many as Ho³⁺ has", "program": "VASP 6.6.1, with our DFT code for the band gap and the permittivities, and pydefect 0.10.1 for the correction", "known_error": "This sort of defect wasn't checked systematically, but donors' levels deeper than 0.1 eV were 0.3 eV from measured ones on average, and anion vacancies' 0.5 eV; any level at which the 4f shell of Ho gains or loses an electron is missing, and so is any charge that needs one."}, "notes": ["Charges from +1 to −1 were calculated, in a supercell of 56 atoms whose images lie 9.7 Å apart. There, at one mean-value k-point, away from Γ, VASP relaxed eleven defect structures with PBEsol, and then, with r²SCAN, the best at each charge that the defect held. A relaxation stops, often at its first step in the second functional, once it is predicted to gain under 4 meV more in the first or 8 meV in the second, and that gain is counted. One that runs out of steps may have up to 50 meV left. The size correction (after Kumagai and Oba) uses a static permittivity of 10.9 to 11.9 by axis.", "Only the nearest neighbours are listed, so longer bonds may be left out.", "The remaining notes are on the crystal's structure and ground state.", "The gap in r²SCAN is typically 20 to 30% too narrow, by our tests."], "caution": "Some of these results are doubtful; see the notes after them.", "values": {"host_band_gap_eV": 4.93, "stable_charges": [1, 0], "transition_levels": [{"charges": "+1/0", "above_valence_band_eV": 4.89, "below_conduction_band_eV": 0.04, "kind": "shallow donor"}]}, "structure": {"cell": {"a": 8.235, "b": 9.185, "c": 5.159}, "sites": [["Ba", "2a", 0, 0, 0], ["Ca", "2b", 0, 0.5, 0.4207], ["Ga", "8e", 0.2084, 0.3325, 0.9495], ["O", "4c", 0.1925, 0, 0.5633], ["O", "4d", 0, 0.3262, 0.0786], ["O", "8e", 0.2047, 0.3345, 0.5918]], "relaxed_in": "r²SCAN", "starting_structure": "a measured one from the Crystallography Open Database"}, "ground_state": {"method": "r²SCAN", "program": "our DFT code", "energy_above_hull_meV_per_atom": 0, "magnetic_order": "none"}, "notes_on_the_results": {"notes": ["VASP then ran HSE06 on two of the defect's structures and on the perfect cell, with the atoms held. Those are the states that were stable in r²SCAN or might become so, and the hybrid hasn't tested any other charge. The valence-band top is the perfect cell's highest level, moved by r²SCAN's step from its k-point to the true top, and the gap of 4.9 eV is HSE06's by our DFT code.", "As the Fermi level rises through the gap, the defect's charge goes from +1 to 0. (+1/0) is shallow: no deeper state of its electron was found, and a hydrogen-like model with a calculated band mass of 0.37 free-electron masses binds it by roughly 0.039 eV. No negative state was found to be stable in the gap.", "Counting from the valence-band top, the study from r²SCAN's energies, in the same gap, has (+1/0) shallow, about 0.039 eV from the conduction-band bottom by a hydrogen-like model.", "At a charge of +1, it has 6 O at 2.28 to 2.36 Å, where Ca had 6 O at 2.38 to 2.44 Å.", "In HSE06 some of the charge is in a band at a charge of 0, so that state is left out.", "The 4f electrons of Ho are held in the core, so any band edge, level or trapping that they would bring is left out. At a charge of −1 the extra electrons spread widely from each of the search's usual starting structures that settled in PBEsol, whose conduction band lies too low. So four distorted starting structures were relaxed again at a k-point where that band lies 0.85 eV higher. The lowest structure that kept those electrons localised was relaxed in r²SCAN at the usual k-point, and kept them there too.", "These further numbers aren't settled. A state at a charge of 0 isn't counted, since some of the charge is in a band. If it is counted, then by HSE06's own states, at +1 and 0, (+1/0) lies 0.34 eV inside the conduction band. The energy of so spread an electron depends on the cell. At its one k-point, the perfect crystal's lowest empty level lies 0.72 eV above the conduction-band bottom, and the electron gains up to 0.17 eV by exchange with itself.", "A shallow level's depth isn't the hybrid's own, since the model takes its mass and permittivity from the study in r²SCAN. HSE06 often makes so wide a gap too narrow, by a few tenths of an eV or, in the widest, by over 2 eV, so levels may lie further from one edge or both than is given, and one just inside the true gap may be missed."]}, "run_times": {"this_property": ["Our DFT code, r²SCAN single point (14 atoms, 45 k-points): 12 s on 4 vCPUs (Intel Xeon).", "Our DFT code, HSE06 single point with band energies (14 atoms, 32 k-points, bands at 1 k-point): 92 s on 16 vCPUs (Intel Xeon).", "Our DFT code, r²SCAN single point with band energies (14 atoms, 144 k-points, bands at 4 k-points): 12 s on 4 vCPUs (AMD EPYC).", "Our DFT code, r²SCAN DFPT Γ-point phonons, permittivity and Born charges with their ground state (14 atoms, 45 k-points, further k-points of its own for the field's response): 32 s on 16 vCPUs (AMD EPYC).", "pydefect, finite-size charge corrections, 12 runs: 2 to 3 s each on 4 vCPUs, summing to 26 s.", "Its runs, timed or not, include those on the perfect crystal, and the semilocal search for the defect's structures."]}}